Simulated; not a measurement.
{"formula": "CrSBr", "space_group": "Pmmn", "property": "refractive index and optical absorption", "method": {"name": "r²SCAN+rVV10 by independent particles, moved to HSE06's gap, without excitons, local fields, phonons or spin–orbit coupling", "program": "dft", "known_error": "We have no test on magnets, and in our tests on 54 other crystals with direct gaps over 1.2 eV, it missed the refractive index measured below the gap by 3% on average."}, "notes": ["In a magnet one shift for all transitions is crude, and those within an ion's own shell, which colour many such crystals, are missing. Local fields would lower the index and the absorption most for light polarised perpendicular to its layers. In our tests on four layered semiconductors, that index less the one within the layers was 0.2 to 0.6 too high, so a large birefringence may be half the real one, and a small one many times too small or of the wrong sign.", "The onsets share the error of HSE06's gap. In our tests on 44 magnetic insulators of 3d metals, HSE06 missed the measured gap, mostly an edge of absorption, by 0.7 eV on average, and was usually too wide.", "Coordinates of k are in the reciprocal axes of the conventional cell.", "The remaining notes are on the crystal's structure and ground state.", "Without a U, the gap in r²SCAN+rVV10 of a compound with moments on an open d shell can be several times too narrow.", "r²SCAN+rVV10 can choose the wrong magnetic order, or give one to a crystal that really has none."], "caution": "The crystal's structure or ground state is in some doubt; see the notes after the results.", "values": {"refractive_index_at_long_wavelengths": 2.61, "electronic_permittivity": 6.88, "refractive_index_at_589_nm": 3.04, "refractive_index_at_589_nm_by_polarisation": {"along a": 2.84, "along b": 3.7, "along c": 2.58}, "birefringence_at_long_wavelengths": 0.487, "birefringence_at_589_nm": 1.123, "abbe_number": null, "onset_of_direct_absorption_at_1_per_μm_eV": 1.8, "onset_above_band_gap_eV": 0.02, "onset_of_direct_absorption_at_10_per_μm_eV": 2.29, "direct_absorption_at_589_nm_per_μm": 8.4, "efficiency_of_an_ideal_solar_cell_0.5_μm_thick_by_direct_absorption_percent": 26.5}, "structure": {"origin_choice": 2, "cell": {"a": 3.527, "b": 4.744, "c": 7.961}, "sites": [["Cr", "2a", 0.25, 0.25, 0.1268], ["S", "2b", 0.25, 0.75, 0.0757], ["Br", "2b", 0.25, 0.75, 0.6498]], "relaxed_in": "r²SCAN+rVV10", "starting_structure": "a calculated one from the Materials Project"}, "ground_state": {"method": "r²SCAN+rVV10", "program": "dft", "energy_above_hull_meV_per_atom": 0, "magnetic_order": "ferromagnetic", "kind_of_order_is_decided_in_this_method": false}, "notes_on_the_results": {"notes": ["Every transition is moved up by 0.87 eV, which makes the least direct gap 1.78 eV, as in HSE06. That is also its band gap.", "The transition across r²SCAN+rVV10's least direct gap, at the zone-boundary point k = (0, 0, 0.5), is weak: its Kane energy 2|p|²/m is 0.54 eV, as a mean over polarisations (0.00 along a, 1.6 along b and 0.00 along c). The first transition at that point whose mean Kane energy is 1 eV or more lies 0.66 eV higher.", "Some polarisation reaches 1 per μm at 1.78 eV, and at 2.52 eV all of them do, a spread of 0.73 eV. By axis, it is first reached at 2.30 eV along a, 1.78 eV along b and 2.52 eV along c.", "Up to 9 eV, the mean ε₂, smoothed, has peaks of 4.6 at 2.4 eV and 8.3 at 4.5 eV.", "Light of 589 nm lies above the direct gap, so the index there is the real part of a complex one, which we haven't tested and which can change fast with the wavelength. The mean index doesn't rise from 656 nm to 486, where it is 3.09 and 2.62, so it has no Abbe number.", "The mean indices, the absorption, its onsets and the efficiency are from n and k averaged over the three principal polarisations, whose permittivities are the eigenvalues of the complex tensor. The electronic permittivity is the mean of those eigenvalues in the static limit, and so needn't be the mean index squared. At 589 nm the three polarisations have indices of 2.58, 2.84 and 3.70, and coefficients 4πk/λ of 0.04, 0.07 and 25 per μm. Where the polarisations differ much, a real film or powder can be far from their mean, depending on its grains' size and orientation.", "Sunlight (AM1.5G) offers 20.1 mA/cm² above the band gap of 1.78 eV, of which a film 500 nm thick on a mirror, with no reflection at its front, absorbs 19.4. With only the radiative loss of a perfect absorber with that gap, a film's efficiency would be 26.5%.", "The remaining notes are on the crystal's structure and ground state.", "The magnetic order is undecided, since the lowest states are too close to rank with confidence.", "The gap depends on the order: in r²SCAN+rVV10 and on the same k-points, another state, with opposed spins and no net moment, has a gap that is 0.17 eV wider."]}, "run_times": {"this_property": ["HSE06 single point with band energies (6 atoms, 64 k-points, bands at 1 k-point, spin-polarised): 16 s on 16 vCPUs (AMD EPYC).", "r²SCAN+rVV10 single point with independent-particle optics, 2 runs (6 atoms, 288 k-points, spin-polarised): 40 s (1 k-point for the optics, 20 empty bands) and 3.4 min (36 empty bands) on 4 vCPUs (AMD EPYC).", "Together these used 21 vCPU-minutes."]}}